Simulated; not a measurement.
{"formula": "CuPO3", "space_group": "C2/m", "property": "Bader charges", "method": {"name": "r²SCAN, with Bader's analysis of the density", "program": "our DFT code", "known_error": "In our tests on over 100 crystals, our DFT code's and VASP's mean charges of an element differed by 0.01 e in the median, and by about 0.3 e at most, in perchlorates, where our DFT code's match a calculation with all the electrons."}, "notes": ["Sites are numbered by element in the order of the structure's list, and are given only where an element's atoms differ by 0.05 e or more.", "A Bader charge is not an oxidation state: in a salt it's usually smaller, and in an alloy it also counts how the atoms share the space.", "Our own script averages the atoms' charges, and gives any maximum of the density on a bond between two like atoms of a non-metal or metalloid to those atoms.", "The remaining notes are on the crystal's structure and ground state.", "r²SCAN binds monovalent Cu in oxides too weakly against divalent Cu and the metal, by about 0.1 eV for each Cu atom in our test against measurement. So it makes Cu₂O unstable against CuO and Cu, though the real one is stable.", "r²SCAN puts Cu's and Ag's filled d levels too high, so such a compound's gap is typically 0.8 to 1.5 eV too narrow, and can close."], "caution": "The crystal's structure or ground state is in some doubt; see the notes after the results.", "values": {"mean_charges_e": {"Cu": 0.74, "P": 3.81, "O": -1.52}, "charges_of_unlike_sites_e": {"O1": -1.57, "O2": -1.49}, "mean_basin_volumes_Å3": {"Cu": 14.7, "P": 3.2, "O": 16.7}}, "structure": {"cell": {"a": 5.436, "b": 8.883, "c": 5.758, "beta": 84.55}, "sites": [["Cu", "4g", 0, 0.1474, 0], ["P", "4i", 0.3769, 0, 0.6808], ["O", "4i", 0.3286, 0, 0.4039], ["O", "8j", 0.201, 0.3552, 0.2009]], "relaxed_in": "r²SCAN", "starting_structure": "a calculated one from the Open Quantum Materials Database"}, "ground_state": {"method": "r²SCAN", "program": "our DFT code", "energy_above_hull_meV_per_atom": 154, "magnetic_order": "none"}, "notes_on_the_results": {"notes": ["The remaining notes are on the crystal's structure and ground state.", "The crystal's relaxation moved far from the starting structure.", "Another structure of this formula, one from the Materials Project in space group R-3, lies 81 meV per atom below the crystal."]}, "run_times": {"this_property": ["Our DFT code, r²SCAN single point with Bader charges (10 atoms, 288 k-points): 47 s on 4 vCPUs (Intel Xeon)."]}}